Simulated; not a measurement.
{"formula": "Fe11Co5", "space_group": "P4/mmm", "property": "plasma frequency and Fermi velocity", "method": {"name": "r²SCAN", "program": "The DFT code and BoltzTraP2 26.3.1", "known_error": "In our tests on 28 metals, its plasma frequencies missed the measured ones by 13% in the median and were mostly too high, most of all in the magnets Fe and FeSn, at 1.7 and 2.6 times the measured."}, "notes": ["BoltzTraP2 interpolated the bands from 4777 irreducible k-points. The sums over the Fermi surface are at 300 K, without spin–orbit coupling. The plasma frequency is Drude's, unscreened. All electrons are taken to have one mean free path λ, which isn't calculated. Correlations that make electrons heavier are left out.", "These are the figures of the magnetic order that is given, and can change much with that order.", "The remaining notes are on the crystal's structure and ground state.", "r²SCAN puts the magnetic metals Cr, Fe and Co too low in energy beside many of their compounds, so one that has been made can seem unstable, most of all where that element is among its competing phases.", "r²SCAN can give a metal moments that are too large, or that the real one lacks, and can choose the wrong order."], "values": {"plasma_frequency_eV": 6.14, "rms_fermi_velocity_1e5_m_per_s": 6.55, "resistivity_times_mean_free_path_1e-16_ohm_m2": 10.8, "lowest_plasma_frequency_eV": 6.07, "highest_plasma_frequency_eV": 6.27, "resistivity_times_mean_free_path_along_best_axis_1e-16_ohm_m2": 10.1, "resistivity_times_mean_free_path_along_worst_axis_1e-16_ohm_m2": 11.2, "spin_polarisation_of_current_percent": 76}, "structure": {"cell": {"a": 5.686, "c": 5.662}, "sites": [["Fe", "1a", 0, 0, 0], ["Fe", "1b", 0, 0, 0.5], ["Fe", "1c", 0.5, 0.5, 0], ["Fe", "8r", 0.2513, 0.2513, 0.2507], ["Co", "1d", 0.5, 0.5, 0.5], ["Co", "2e", 0, 0.5, 0.5], ["Co", "2f", 0, 0.5, 0]], "relaxed_in": "r²SCAN", "starting_structure": "a calculated one from the Open Quantum Materials Database"}, "ground_state": {"method": "r²SCAN", "program": "dft", "energy_above_hull_meV_per_atom": 4, "magnetic_order": "ferromagnetic"}, "notes_on_the_results": {"notes": ["The plasma frequency is 6.07 eV in the ab plane and 6.27 along c, with a root mean square of 6.14.", "The resistivity times λ is 11.2 × 10⁻¹⁶ Ω m² in the ab plane and 10.1 along c, with a harmonic mean of 10.8.", "The mean plasma frequency is 5.76 eV for the majority spin and 2.11 eV for the minority spin, which add in squares. In these sums the two spins have 0.13 and 0.26 states per eV and atom, with root-mean-square velocities of 10.6 and 2.76 × 10⁵ m/s. With one relaxation time, the current's spin polarisation is 76%, in favour of the majority spin."]}, "run_times": {"this_property": ["r²SCAN single point with band energies, 46 runs (16 atoms, 432 k-points, spin-polarised): from 22 s (bands at 50 k-points) to 46 s (bands at 227 k-points) on 16 vCPUs (AMD EPYC), summing to 29 min.", "BoltzTraP2, band interpolation and Boltzmann transport, 5 runs (16 atoms): from 35 s (27 bands, 50 irreducible k-points) to 70 s (28 bands, 1,794 irreducible k-points) on 4 vCPUs (AMD EPYC), summing to 4.2 min.", "BoltzTraP2, band interpolation and Boltzmann transport (16 atoms, 29 bands, 4,777 irreducible k-points): 3.3 min on 32 vCPUs (AMD EPYC).", "Together these used 9.8 vCPU-hours."]}}